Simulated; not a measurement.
{"title": "Cl* + H* → HCl(g), at neighbouring atoms of two dimers in one row (Si–Cl and Si–H) on otherwise H-covered Si(001)-2×1, with one Sb atom as the first atom's partner in its dimer", "sort": "recombinative desorption", "process": "epitaxy on Si from the vapour, or its doping, pretreatment or contamination", "equation": "Cl* + H* → HCl(g)", "surface": "H-covered Si(001)-2×1, with one Sb atom as the first atom's partner in its dimer: rows of dimers, eight to a cell. Each dangling bond bears H, except on Sb and at the reacting site. The site is neighbouring atoms of two dimers in one row (Si and Si), of which the first bears Cl and the second H. In the equation, * marks a group on the surface.", "series": [{"series": "recombinative desorption, as a guest atom changes (reaction: Cl* + H* → HCl(g); crystal: Si; face: (001)-2×1; cover of the other sites: H; at neighbouring atoms of two dimers in one row (Si–Cl and Si–H))", "what_changes": "a guest atom", "here": "with one Sb atom as the first atom's partner in its dimer"}, {"series": "recombinative desorption, as the reaction changes (crystal: Si; face: (001)-2×1; cover of the other sites: H; site: neighbouring atoms of two dimers in one row; a guest atom: with one Sb atom as the first atom's partner in its dimer)", "what_changes": "the reaction", "here": "Cl* + H* → HCl(g), at neighbouring atoms of two dimers in one row (Si–Cl and Si–H)"}, {"series": "recombinative desorption, as the cover of the other sites changes (reaction: Cl* + H* → HCl(g); crystal: Si; face: (001)-2×1; a guest atom: with one Sb atom as the first atom's partner in its dimer; at neighbouring atoms of two dimers in one row (Si–Cl and Si–H))", "what_changes": "the cover of the other sites", "here": "H"}, {"series": "recombinative desorption, as the crystal changes (reaction: Cl* + H* → HCl(g); face: (001)-2×1; cover of the other sites: H; site: neighbouring atoms of two dimers in one row; a guest atom: with one Sb atom as the first atom's partner in its dimer)", "what_changes": "the crystal", "here": "Si, at neighbouring atoms of two dimers in one row (Si–Cl and Si–H)"}], "method": {"slab": "The slab has 7 atomic layers, and was built at the bulk's r²SCAN+rVV10 lattice constants. Its lowest two layers are held, as is the underside's ending of H. The top's reconstruction and cover were chosen, and weren't tested against others. For this record DFT relaxed all but the 64 held atoms of the slab's 159 (Si₁₁₁SbH₄₆Cl), in a periodic cell of 15.37 by 15.37 Å at 90° (2.36 nm²) that is 25 Å high.", "dft": "Plane-wave PAW DFT in our DFT code, with a cutoff of 510 eV (around which the plane waves fade out), the single k-point (0.25, 0.25), Gaussian smearing of 0.02 eV and a dipole correction. Each gas is one molecule in a box, at the same cutoff. Structures were converged on r²SCAN+rVV10's own forces, to 0.03 eV/Å unless a doubt says otherwise, by our optimiser, in which a learned potential only chooses the next point. Each energy is then a single point with a search for lower electronic states, magnetic ones included. The values in HSE06-D3(BJ), rev-vdW-DF2, RPBE and ωB97M-V are such single points on r²SCAN+rVV10's structures, and not those methods' own minima or saddles. RPBE has no dispersion term, so can put a state that dispersion binds, as it does a large adsorbed molecule, far too high.", "search": "Paths were searched with the potential PET-MAD (PET-MAD-S 1.6, learned from r²SCAN without spin), with D3(BJ) added. From 1 choice of reacting atoms it relaxed 240 poses with the bonds half made, tried to climb from 1 of them to saddles, and drove the bonds from 30 other starts, and found 28 paths, repeats included. One of the lowest paths was then tried in DFT. A path, or another reaction altogether, may exist.", "zero_point_terms": "They are harmonic, from the vibrations of 10 atoms at and around the reacting bonds, with all the others held. Each is for r²SCAN+rVV10's own states, and needn't suit a method whose value is between others."}, "known_errors": ["This sort of step missed our check against measurements. Against 6 measured barriers to the desorption of H₂ from Si, Ge and diamond, and of HCl and HBr from Ge, with zero-point terms added and the lowest of our mechanisms for each, r²SCAN+rVV10 was off by 0.33 eV on average (15% of their mean size), and too high in 4. On the same structures the error was 0.34 eV (15%) in HSE06-D3(BJ), 0.43 eV (19%) in rev-vdW-DF2, 0.49 eV (21%) in RPBE. Of 8 differences over 0.3 eV between those cases, r²SCAN+rVV10 had the right sign in 8, and was off by 0.63 eV (39%) on average. Most of the references rest on desorption peaks with an assumed prefactor, and are uncertain by about 15%. The largest misses, on diamond, are each for one mechanism. ", "In 94 random steps of this kind, a second search with two to four times the tries found a path more than 0.1 eV lower, or one with no barrier, in 6, where barriers averaged 1.0 eV. Six slower ones hadn't ended, and neither search can find a mechanism that wasn't among its routes.", "On our structures, mostly of non-metals, VASP's single points repeated 133 of r²SCAN+rVV10's barriers to 0.008 eV on average (1% of their mean size), and 159 reaction energies to 0.012 eV (1%). A finer k-mesh moved such values by under 0.01 eV on average (under 1%), and by 0.17 eV at most.", "Energies are electronic ones, extrapolated to no smearing, with no zero-point, thermal or entropy terms and no spin–orbit coupling. They hold for this slab and coverage, and the slab's size wasn't varied for this case."], "reacting_bonds": {"where_the_product's_search_began": "the two groups join and leave", "bonds_to_form": ["Cl159–H158"], "bonds_to_break": ["Si15–H158"], "bonds_free_to_break_or_stay": ["Si11–Cl159"]}, "outcome": "No path for this step was found, so the barrier is unknown. One search ended thus: “The path has a hump, at which no saddle was found.” The product is the lowest that a separate search with the potential found, relaxed by DFT.", "values": [{"quantity": "barrier", "definition": "No path was found.", "eV": null}, {"quantity": "reaction energy", "definition": "The energy of the products apart less that of the surface before the step. It's negative where the step releases energy. The surface after is the lowest of 3 relaxed forms.", "eV": {"r²SCAN+rVV10": 3.19, "HSE06-D3(BJ)": 3.18, "rev-vdW-DF2": 3.12, "RPBE": 2.76, "ωB97M-V": 3.55}, "agreement": "The slab's 4 methods with dispersion agree on the sign, and span 0.43 eV, or 13% of r²SCAN+rVV10's value. RPBE, without dispersion, has the same sign as r²SCAN+rVV10.", "zero_point_term_to_add_eV": {"r²SCAN+rVV10": -0.08}}], "states": {"about": "All of these are r²SCAN+rVV10's, unless a key names another method. An atom's number is its place in the cell, and a bonded neighbour is any atom within about 1.3 times the sum of the covalent radii, which at a saddle can be a mere contact. Energies count from the surface before the step, with any arriving gas far away. Stiff vibrations are the harmonic ones above 1300 cm⁻¹, of the atoms around the reacting bonds alone. Bader's charges are left out where their basins were doubtful, and on a slab with covalent bonds between like atoms, where their signs can mislead. Löwdin's are on another scale, and are too positive by the electrons that their orbitals miss, as their mean shows. Atoms' moments are Hirshfeld's. A slab's gap and edges are those of the whole thin slab at its k-points, surface states and underside included, so they aren't the material's own. Those points omit Γ, so they can overstate even the slab's gap, and serve only to compare states. Where a molecule has no bound empty level, its LUMO is a state of its box. The dipole is the whole cell's, and is positive where its positive end is on top.", "in_order": [{"state": "the surface before the step", "is": "a minimum", "energy_eV": 0.0, "lengths_Å": {"Cl159–H158": 3.9, "Si15–H158": 1.49, "Si11–Cl159": 2.09}, "stiff_vibrations_per_cm": [2157, 2166], "bonded_neighbours_Å": {"Si11": "Cl159 2.09, Si27 2.35, Si23 2.35, Sb12 2.67", "Si15": "H158 1.49, Si31 2.36, Si27 2.36, Si16 2.41", "H158": "Si15 1.49", "Cl159": "Si11 2.09"}, "loewdin_charges_e": {"Si11": 0.36, "Si15": 0.15, "H158": -0.04, "Cl159": -0.25, "mean of all atoms": 0.04}, "gap_eV": {"r²SCAN+rVV10": 1.98, "HSE06-D3(BJ)": 2.43}, "band_edges_from_the_vacuum_eV": {"r²SCAN+rVV10": {"highest_filled": -5.49, "lowest_empty": -3.51}, "HSE06-D3(BJ)": {"highest_filled": -5.74, "lowest_empty": -3.31}}, "dipole_e_Å": 0.05}, {"state": "the surface after the step", "is": "a minimum", "stiff_vibrations_per_cm": [2157], "bonded_neighbours_Å": {"Si11": "Si27 2.34, Si23 2.34, Sb12 2.66", "Si15": "Si31 2.34, Si27 2.34, Si16 2.40"}, "loewdin_charges_e": {"Si11": 0.02, "Si15": 0.02, "mean of all atoms": 0.04}, "moments_muB": {"cell": 0.0, "Si11": -0.58, "Si15": 0.57}, "gap_eV": {"r²SCAN+rVV10": 1.25, "HSE06-D3(BJ)": 1.56}, "band_edges_from_the_vacuum_eV": {"r²SCAN+rVV10": {"highest_filled": -5.14, "lowest_empty": -3.89}, "HSE06-D3(BJ)": {"highest_filled": -5.3, "lowest_empty": -3.74}}, "dipole_e_Å": 0.16}, {"state": "the leaving gas", "is": "a molecule of HCl", "lengths_Å": {"Cl159–H158": 1.28}, "stiff_vibrations_per_cm": [2973], "bonded_neighbours_Å": {"H158": "Cl159 1.28", "Cl159": "H158 1.28"}, "loewdin_charges_e": {"H158": 0.28, "Cl159": -0.19, "mean of all atoms": 0.05}, "homo_lumo_gap_eV": {"r²SCAN+rVV10": 7.77, "HSE06-D3(BJ)": 8.29}}]}, "structures": {"about": "Positions in Å of the reacting groups and the atoms that hold them, with the vacuum along +z. The slab is periodic in its plane, so two bonded atoms may be printed a cell apart. The minima and saddles are r²SCAN+rVV10's.", "the surface before the step": "Si11 8.34 7.69 14.97; Sb12 10.96 7.69 15.44; Si15 8.42 11.54 14.99; Si16 10.82 11.55 14.98; Si23 7.80 5.75 13.76; Si27 7.80 9.63 13.76; Si31 7.80 13.45 13.77; H158 7.88 11.53 16.38; Cl159 7.37 7.69 16.82", "the surface after the step": "Si11 8.35 7.68 14.96; Sb12 10.97 7.68 15.44; Si15 8.44 11.54 14.93; Si16 10.84 11.55 14.97; Si23 7.79 5.75 13.76; Si27 7.77 9.61 13.79; Si31 7.79 13.46 13.76"}, "run_times": ["relaxations with the learned potential PET-MAD and D3(BJ) (159 atoms): 45 s on 8 vCPUs (AMD EPYC).", "search for the step's paths with the learned potential PET-MAD and D3(BJ), 2 runs (159 atoms): 2,920 to 5,590 s each on 16 vCPUs (AMD EPYC).", "r²SCAN+rVV10 relaxation in our DFT code, with the learned potential PET-MAD choosing the steps, 4 runs (157 to 159 atoms): 56 to 740 s each on 16 vCPUs (AMD EPYC, Intel Xeon).", "r²SCAN+rVV10 single point in our DFT code, with a search for lower electronic states, 5 runs (157 to 159 atoms): 165 to 414 s each on 16 vCPUs (AMD EPYC).", "r²SCAN+rVV10 search for saddles and their ends in our DFT code, with the learned potential PET-MAD choosing the steps, 2 runs (159 atoms): 6,667 to 17,392 s each on 16 vCPUs (AMD EPYC, Intel Xeon).", "search for the lowest product with the learned potential PET-MAD and D3(BJ) (159 atoms): 228 s on 16 vCPUs (AMD EPYC).", "r²SCAN+rVV10 relaxation of a molecule in our DFT code, with the learned potential PET-MAD choosing the steps (2 atoms): 31 s on 8 vCPUs (AMD EPYC).", "r²SCAN+rVV10 single point of a molecule in our DFT code, with a search for lower electronic states (2 atoms): 28 s on 8 vCPUs (AMD EPYC).", "rev-vdW-DF2 single point of a molecule in our DFT code, with a search for lower electronic states (2 atoms): 21 s on 8 vCPUs (AMD EPYC).", "RPBE single point of a molecule in our DFT code, with a search for lower electronic states (2 atoms): 12 s on 8 vCPUs (AMD EPYC).", "HSE06-D3(BJ) single point of a molecule in our DFT code, with a search for lower electronic states (2 atoms): 24 s on 8 vCPUs (AMD EPYC).", "ωB97M-V single point of a molecule in our DFT code, with a search for lower electronic states (2 atoms): 57 s on 8 vCPUs (AMD EPYC).", "rev-vdW-DF2 single point in our DFT code, with a search for lower electronic states, 2 runs (157 to 159 atoms): 107 to 295 s each on 16 vCPUs (AMD EPYC, Intel Xeon).", "RPBE single point in our DFT code, with a search for lower electronic states, 2 runs (157 to 159 atoms): 76 to 147 s each on 16 vCPUs (AMD EPYC).", "HSE06-D3(BJ) single point in our DFT code, with a search for lower electronic states, 2 runs (157 to 159 atoms): 19 to 21 s each on one H200.", "ωB97M-V single point in our DFT code, with a search for lower electronic states, 2 runs (157 to 159 atoms): 56 to 81 s each on one H200.", "r²SCAN+rVV10 force constants by finite differences in our DFT code, 2 runs (157 to 159 atoms): 915 to 2,352 s each on 16 vCPUs (AMD EPYC).", "r²SCAN+rVV10 force constants by finite differences in our DFT code (2 atoms): 44 s on 8 vCPUs (AMD EPYC)."]}